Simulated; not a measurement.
{"formula": "CaAuGe2", "space_group": "Cmcm", "property": "optical response and colour of a metal", "method": {"name": "r²SCAN", "program": "dft", "known_error": "In our tests on 21 metals, its reflectance near 633 nm missed the measured one by 4 percentage points in the median, but by 19 to 28 in copper, TiN and AuAl₂, and in an earlier test by 38 in VN."}, "notes": ["The spectrum is that of independent particles, without local fields or spin–orbit coupling. The free electrons' damping isn't calculated, but taken as 0.1 eV. The transitions between bands are smeared by 0.1 eV, and their lifetimes, which would smooth peaks and dips, are left out.", "A reflectance is a flat surface's at normal incidence, and the colour is that of its mirror reflection in daylight. They and ε are means over polarisations. The film is free-standing and has that mean ε, and the sunlight is AM1.5G. The sphere is far smaller than the wavelength, and a value for a range is a mean over photon energy. The dip is the lowest clear local minimum from 390 to 750 nm, and its place is only rough.", "r²SCAN puts the filled d bands of Au too high, so any transitions from them begin too low, in a true metal by some tenths of an eV.", "The lowest plasmon is taken as the first energy at which ε₁ rises through zero with an ε₂ under 2, or under 5 if that zero is sharp. The strongest peak of energy loss can lie far higher. Over 8 eV ε₁ often grazes zero, so the plasmon can be many eV wide, and another zero could have counted. Its energy hasn't been tested against measurement."], "values": {"unscreened_plasma_energy_of_free_electrons_eV": 4.44, "least_unscreened_plasma_energy_over_polarisations_eV": 2.04, "polarisation_of_plasmon_and_onset": "along c", "lowest_plasmon_eV": 13.42, "interband_onset_eV": null, "reflectance_percent": {"450 nm": 46, "550 nm": 41, "633 nm": 50, "650 nm": 52}, "permittivity_at_633_nm": {"ε1": 0.54, "ε2": 12}, "dip_in_reflectance": {"wavelength_nm": 520, "reflectance_percent": 39}, "interband_ε2": {"0.5 eV": 59, "0.75 eV": 26, "1 eV": 19, "1.25 eV": 21, "1.5 eV": 15, "2 eV": 11, "3 eV": 15, "5 eV": 6.9}, "colour_CIELAB": {"L*": 71, "a*": 8, "b*": -2, "C*": 9}, "sunlight_absorbed_by_an_opaque_piece_percent": 42, "daylight_through_a_10_nm_film_percent": 36, "width_of_hyperbolic_range_eV": 0.0, "absorption_of_a_small_sphere_in_water_um2_per_um3": {"400 to 700 nm": 19, "700 to 1350 nm": 6.2}, "mean_interband_ε2_from_800_to_2500_nm": 25}, "structure": {"cell": {"a": 4.402, "b": 18.97, "c": 4.099}, "sites": [["Ca", "4c", 0, 0.1013, 0.25], ["Au", "4c", 0, 0.3342, 0.25], ["Ge", "4c", 0, 0.4644, 0.25], ["Ge", "4c", 0, 0.7542, 0.25]], "relaxed_in": "r²SCAN", "starting_structure": "a calculated one from the Alexandria database"}, "ground_state": {"method": "r²SCAN", "program": "dft", "energy_above_hull_meV_per_atom": 104, "magnetic_order": "none"}, "notes_on_the_results": {"notes": ["The free electrons' plasma energy is 4.44 eV (4.6 along a, 2.0 along b and 5.8 along c). The plasmon is given for light polarised along c, where the crystal conducts best. That polarisation's ε₁ first rises through zero at 2.04 eV, but with an ε₂ of 8.5 that is too damped to count as a plasmon. The lowest zero that is sharp, or has little loss, is the plasmon at 13.42 eV.", "Up to 8 eV, the mean ε₂ of the transitions between bands has a local peak of 16 at 2.8 eV. For light polarised along c, the ε₂ of the transitions between bands is already over 1 at 0.3 eV, the lowest energy that is looked at, so no onset is given. A clear window, in which it stays under 1 just above the plasmon, is looked for only where the plasmon lies under 5 eV.", "At 633 nm, by axis, ε is −5.3 + 6.7i along a, 8.4 + 20i along b and −1.4 + 8.9i along c. Depending on the polarisation, it reflects 58% along a, 49% along b and 44% along c, a contrast of 14 points.", "Between 0.5 and 5 eV, a small sphere of it in water absorbs with its most prominent peak at 2.10 eV, where its cross-section for each volume is 22 μm² per μm³ and ε is −3.2 + 6.3i for the polarisation that absorbs most. By 5 eV that cross-section has risen further, to 75. The sphere's plasmon needs ε₁ near −3.5 and a small ε₂.", "From 0.3 eV, the lowest energy that is looked at, to 2.38 eV, ε₁ is negative for one polarisation and positive for another, and that is the widest of several such stretches. But to count as hyperbolic it has to be larger in size than ε₂ in both, and no such range is 0.05 eV wide. Within that stretch it comes nearest at 1.04 eV, where ε is −28 + 18i along a, 20 + 27i along b and −23 + 19i along c."]}, "run_times": {"this_property": ["r²SCAN single point with independent-particle optics (8 atoms, 360 k-points, 180-point k-mesh for the optics, 117 bands, k·p interpolation between the k-points): 2.0 min on 4 vCPUs (Intel Xeon)."]}}